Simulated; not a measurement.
{"formula": "Ti2Fe2RhPtAl2", "space_group": "P-4m2", "property": "magnetic moments under pressure", "method": {"name": "r²SCAN, from cells of slightly less and more volume with the shape and atoms relaxed, at 0 K", "program": "dft", "known_error": "In our tests of r²SCAN on three strongly magnetic metals, the net moment's fall with pressure was within 12% of the measured one in two of them, but three times too small in YFe₂, and in 29 crystals whose d ln m/d ln V was 1 or more, another meta-GGA found no magnetic order in half, and typically differed by a factor of two in the rest."}, "notes": ["The values leave out spin–orbit coupling.", "The remaining notes are on the crystal's structure and ground state.", "r²SCAN puts the magnetic metals Cr, Fe and Co too low in energy beside many of their compounds, so one that has been made can seem unstable, most of all where that element is among its competing phases.", "r²SCAN can give a metal moments that are too large, or that the real one lacks, and can choose the wrong order."], "structure": {"cell": {"a": 4.233, "c": 6.022}, "sites": [["Ti", "2g", 0, 0.5, 0.2445], ["Fe", "1a", 0, 0, 0], ["Fe", "1c", 0.5, 0.5, 0.5], ["Rh", "1b", 0.5, 0.5, 0], ["Pt", "1d", 0, 0, 0.5], ["Al", "2g", 0, 0.5, 0.752]], "relaxed_in": "r²SCAN", "starting_structure": "a calculated one from the Open Quantum Materials Database"}, "values": {"log_moment_slope_with_log_volume": 4.49, "hydrostatic_bulk_modulus_GPa": 174}, "ground_state": {"method": "r²SCAN", "program": "dft", "energy_above_hull_meV_per_atom": 16, "magnetic_order": "ferrimagnetic", "kind_of_order_is_decided_in_this_method": false}, "notes_on_the_results": {"notes": ["With 2% less and more volume (steps of 0.02 in ln V), and the shape and atoms relaxed, in the same magnetic order, the pressure changes by +3.74 and −3.24 GPa, which is a bulk modulus of 174 GPa. Each 1% of volume changes a by 0.32% and c by 0.36%.", "The integral of the spin density's size, which is 0.48 μB per atom, changes by −7.86% when squeezed and by +10.09% when stretched, so d ln m/d ln V is 4.49. The net moment changes by +0.003 and −0.010 μB per formula unit."]}, "run_times": {"this_property": ["r²SCAN relaxation in a fixed cell, 7 runs (8 atoms, 810 k-points, spin-polarised): from 16 s (1 step) to 48 s (2 steps) on 16 vCPUs, summing to 3.4 min."]}}